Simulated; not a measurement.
{"formula": "Ag2Zn3F8", "space_group": "C2/m", "property": "point defect", "of": {"defect": "Ag vacancy"}, "method": {"name": "r²SCAN supercell at one k-point, searched from several starting structures in PBEsol, corrected for its size, and set against HSE06's band edges", "program": "VASP 6.6.1, with our DFT code for the band edges and the permittivity, and pydefect 0.10.1 for the correction", "known_error": "This sort of defect wasn't checked systematically, but donors' levels deeper than 0.1 eV were 0.4 eV from measured ones on average, and anion vacancies' 0.6 eV, and localised holes were up to 0.8 eV too deep; formation energies were 0.5 eV off for Schottky and Frenkel pairs, nearly all in halides, and a like calculation of neutral oxygen vacancies was 0.8 eV off."}, "notes": ["Charges from +1 to −1 were calculated, in a supercell of 78 atoms whose images lie 10.6 Å apart. There, at one mean-value k-point, away from Γ, VASP relaxed seven defect structures with PBEsol, and then, with r²SCAN, the best at each charge that the defect held. A relaxation stops, often at its first step in the second functional, once it is predicted to gain under 4 meV more in the first or 8 meV in the second, and that gain is counted. One that runs out of steps may have up to 50 meV left. The size correction (after Kumagai and Oba) uses a static permittivity of 6.9 to 8.3 by axis.", "The remaining notes are on the crystal's structure and ground state.", "r²SCAN puts Cu's and Ag's filled d levels too high, so such a compound's gap is typically 1 to 2 eV too narrow, and can close."], "caution": "Some of these results are doubtful; see the notes after them.", "values": {"host_band_gap_eV": 3.6, "stable_charges": [0, -1], "further_charges_may_be_stable": true, "transition_levels": [{"charges": "0/-1", "above_valence_band_eV": 1.97, "below_conduction_band_eV": 1.63, "kind": "hole localised at the defect"}], "formation_energy_with_fermi_level_at_valence_band_top_eV": {"0": -0.16, "-1": 1.81}, "formation_energy_with_fermi_level_in_mid_gap_eV": -0.16, "growth_for_these_energies": {"favours_the_defect": "most", "chemical_potentials_from_elements_at_0_K_eV": {"Ag": -0.75}, "in_equilibrium_with": ["the phases into which the crystal would decompose, in its place", "solid ZnF₂ from the Materials Project", "solid AgZnF₃ (structure by analogy)", "solid AgF₂ from the Materials Project"]}, "opposite_growth": {"chemical_potentials_from_elements_at_0_K_eV": {"Ag": -0.17}, "in_equilibrium_with": ["the phases into which the crystal would decompose, in its place", "solid ZnF₂ from the Materials Project", "solid AgZnF₃ (structure by analogy)", "solid Ag₂F from the Materials Project"], "adds_to_formation_energy_eV": 0.58}, "unpaired_electrons": {"0": 1, "-1": 0}, "capture_of_a_carrier": {"charge_before": 0, "captures": "electron", "zero_phonon_line_eV": 1.63, "relaxation_energy_eV": 1.43, "mean_phonon_energy_meV": 43, "huang_rhys_factor": 32.9, "classical_barrier_to_nonradiative_capture_eV": 0.01, "emission_peak_if_radiative_eV": null, "emission_width_at_300_K_eV": null}}, "structure": {"cell": {"a": 10.942, "b": 6.244, "c": 5.277, "beta": 92.03}, "sites": [["Ag", "4i", 0.2786, 0, 0.9839], ["Zn", "2a", 0, 0, 0], ["Zn", "4h", 0, 0.2585, 0.5], ["F", "4i", 0.0974, 0, 0.6749], ["F", "4i", 0.3969, 0, 0.3633], ["F", "8j", 0.0988, 0.223, 0.1886]], "relaxed_in": "r²SCAN", "starting_structure": "a calculated one from the Alexandria database"}, "ground_state": {"method": "r²SCAN", "program": "our DFT code", "energy_above_hull_meV_per_atom": 57, "magnetic_order": "none"}, "notes_on_the_results": {"notes": ["Its formation energy is below zero at every Fermi level, so either the crystal takes up this defect in bulk, or a competing phase that would limit it isn't listed.", "Aligned by the mean electrostatic potential, HSE06's valence-band top lies 1.08 eV below r²SCAN's, and its conduction-band bottom 0.55 eV above r²SCAN's, whose gap is 1.97 eV with the supercell's settings. Unless it is said below, a deep level stays put while those edges move, so its depth changes by that edge's shift.", "At the level (0/−1) the hole is localised on a single Ag (one with 5 F neighbours). Its energy is taken from the orbital that it empties, in the distorted cell with that orbital filled, since r²SCAN would spread it out, and moves with the valence-band top from r²SCAN to HSE06. It isn't known whether the defect can turn positive, since no starting structure put a second hole into the first one's distortion.", "At a charge of −1, its 6 nearest F (at first 2.35 to 2.67 Å away) move about 0.05 Å outwards. At a charge of 0 the defect has the localised hole. 81% of its orbital is on one Ag. The Ag's 5 bonds to F, of 2.36 to 2.59 Å, change by between −0.21 and +0.02 Å. Farther out, one F at 2.69 Å moves most, by 0.46 Å inwards.", "These energies put the crystal 57 meV per atom above its competing phases of other formulas, so it is taken as level with them, which narrows the chemical potentials' range or fixes them.", "At a charge of 0 the defect can capture an electron from the conduction-band bottom, which frees 1.63 eV. The atoms then move, by 5.9 amu^½ Å in mass-weighted distance, and give 1.43 eV to phonons, so the emission peaks at 0.20 eV. Of that relaxation, 0.44 eV is the correction for the cell's size, mostly for the ions' polarisation beyond it. The motion and its forces are only those within the cell. By the forces that set off that motion, the phonons' mean energy is 43 meV, and so the Huang–Rhys factor is 33. That makes the band 0.59 eV wide at half its height in the cold, and 0.71 eV at 300 K. The two states' parabolas cross 0.01 eV up, which is the classical barrier to capture without light. Any error in HSE06's gap passes into these energies. Stiff modes rule the phonons' mean energy, so the Huang–Rhys factor is a lower bound. By these energies so much of what the capture frees goes to phonons that it would hardly give light, so its peak and width are only for information. In our tests in GaN, this method's emission peaks were 0.15 to 0.9 eV too low.", "By this method a hole also traps itself in the perfect crystal, by 1.35 eV, so no more than the rest of its depth binds it to the defect.", "F₂ is taken as no richer than at 1000 K and 1 bar, and all else is at 0 K. With the Fermi level less than 1.79 eV below the conduction-band bottom its energy is below zero, so it would form until it had pushed the Fermi level back. No growth is in equilibrium with so unstable a crystal. Its own atoms' chemical potentials are on average 0.06 eV higher than those that are used, and one element's may be many times that, which would shift the formation energies, but not the levels.", "HSE06 often makes so wide a gap too narrow, by a few tenths of an eV or, in the widest, by over 2 eV, so levels may lie further from one edge or both than is given, and one just inside the true gap may be missed. The edges' error also passes into the formation energies of charged states, and of those with a shallow or localised carrier."]}, "run_times": {"this_property": ["Our DFT code, r²SCAN single point (13 atoms, 50 k-points): 7 s on 4 vCPUs (Intel Xeon).", "Our DFT code, HSE06 single point (13 atoms, 50 k-points): 31 s on 16 vCPUs (AMD EPYC).", "Our DFT code, r²SCAN single point with band energies (13 atoms, 135 k-points, bands at 4 k-points): 11 s on 4 vCPUs (Intel Xeon).", "Our DFT code, r²SCAN DFPT Γ-point phonons, permittivity and Born charges with their ground state (13 atoms, 90 k-points, further k-points of its own for the field's response): 63 s on 16 vCPUs (Intel Xeon).", "pydefect, finite-size charge corrections, 15 runs: 2 to 4 s each on 4 vCPUs, summing to 33 s.", "Its runs, timed or not, include those on the perfect crystal, and any on an element, but not those behind its hull of competing phases."]}}